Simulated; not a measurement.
{"formula": "Ba2In3Bi2", "space_group": "C2/m", "property": "electric field gradients and quadrupole couplings", "method": {"name": "r²SCAN+rVV10", "program": "dft", "known_error": "In our tests on 74 crystals, 83 quadrupole couplings of various elements lay typically 10% from the measured ones, and within 25% four times in five, though small ones can be far off."}, "notes": ["The gradients are for atoms at rest. Vzz is the tensor's principal value of largest size. A coupling is the size of eQVzz/h, for the isotope's tabulated quadrupole moment Q (Stone, IAEA, INDC(NDS)-0833, 2021, and for Bi arXiv:2503.19488). A site's number counts its element's sites in the structure's order. The gradients are calculated with harder PAW data than usual, which can change the gradients at elements other than Bi by about a tenth.", "Spin–orbit coupling is left out, which can move the gradients at and beside In and Bi. In our tests it moved some heavy elements' by next to nothing, and Bi's in Bi₂Se₃ by over half.", "At Ba, In1 and In2, a coarser mesh of k-points may change the gradient by up to a quarter, or by 0.04 × 10²¹ V/m² where it is small."], "caution": "Some of these results are doubtful; see the notes after them.", "values": {"sites": {"Ba": {"Vzz_1e21_V_per_m2": 1.89, "asymmetry": 0.14, "isotope": "137Ba", "quadrupole_coupling_size_MHz": 10.8, "highest_NQR_line_MHz": 5.42}, "In1": {"Vzz_1e21_V_per_m2": -29.7, "asymmetry": 0.23, "isotope": "115In", "quadrupole_coupling_size_MHz": 554, "highest_NQR_line_MHz": 91.9}, "In2": {"Vzz_1e21_V_per_m2": 5.15, "asymmetry": 0.95, "isotope": "115In", "quadrupole_coupling_size_MHz": 96.1, "highest_NQR_line_MHz": 14.8}, "Bi": {"Vzz_1e21_V_per_m2": 48.9, "asymmetry": 0.58, "Vzz_axis": "along b", "isotope": "209Bi", "quadrupole_coupling_size_MHz": 499, "highest_NQR_line_MHz": 80.9}}}, "structure": {"cell": {"a": 13.053, "b": 5.013, "c": 7.508, "beta": 94.17}, "sites": [["Ba", "4i", 0.3567, 0, 0.278], ["In", "2a", 0, 0, 0], ["In", "4i", 0.0726, 0, 0.3692], ["Bi", "4i", 0.347, 0, 0.79]], "relaxed_in": "r²SCAN+rVV10", "starting_structure": "a calculated one from the Alexandria database"}, "ground_state": {"method": "r²SCAN+rVV10", "program": "dft", "energy_above_hull_meV_per_atom": 78, "magnetic_order": "none"}, "notes_on_the_results": {"notes": ["By Löwdin's projections, Bi's p orbital along the axis of Vzz holds 0.97 electrons, and the two across it 1.23 each on average. These counts move charge from anions to cations, so they compare only between sites with like neighbours, and to about 0.03 electron. In our tests such counts followed large changes of a gradient, but not always those of about 10%.", "Where the asymmetry is near 1, Vzz's sign and axis say little.", "The remaining notes are on the crystal's structure and ground state.", "The crystal's relaxation moved far from the starting structure."]}, "run_times": {"this_property": ["r²SCAN+rVV10 single point with electric field gradients, 2 runs (7 atoms, 800 eV cutoff): 63 s (800 k-points) and 97 s (1,764 k-points) on 16 vCPUs (AMD EPYC).", "r²SCAN+rVV10 single point (7 atoms, 384 k-points): 15 s on 16 vCPUs (AMD EPYC).", "Together these used 47 vCPU-minutes."]}}